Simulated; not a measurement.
{"formula": "ScW2Mn9", "space_group": "C2", "property": "electric field gradients and quadrupole couplings", "method": {"name": "r²SCAN", "program": "dft", "known_error": "In our tests on 74 crystals, none a known magnet or with a U, 83 quadrupole couplings lay typically 10% from the measured ones, but small ones can be far off, and in four salts with nearly degenerate d orbitals Fe's Mössbauer splittings were mostly 1.6 to 3 times too large."}, "notes": ["The gradients are for atoms at rest. Vzz is the tensor's principal value of largest size. A coupling is the size of eQVzz/h, for the isotope's tabulated quadrupole moment Q (Stone, IAEA, INDC(NDS)-0833, 2021). A site's number counts its element's sites in the structure's order.", "Spin–orbit coupling is left out, which can move the gradients at and beside W. In our tests it moved some heavy elements' by next to nothing, and Bi's in Bi₂Se₃ by over half.", "We haven't compared a gradient at W with measurement, so the known error doesn't cover it.", "The gradients are those of the magnetic state, whose order, uneven filling of the orbitals or slight distortion can give a site a gradient or an asymmetry that the structure's symmetry forbids. Where it makes a site's atoms differ, the largest is given. An NQR line leaves out the hyperfine field of that order, which would split it.", "The remaining notes are on the crystal's structure and ground state.", "A non-collinear magnetic order, of which none was calculated, may be lower.", "r²SCAN can give a metal moments that are too large, or that the real one lacks, and can choose the wrong order.", "r²SCAN's large moments on Mn made several metals' volumes over 5% too large in our tests."], "caution": "Some of these results are doubtful; see the notes after them.", "structure": {"cell": {"a": 8.603, "b": 4.955, "c": 8.607, "beta": 109.34}, "sites": [["Sc", "2a", 0, 0, 0], ["W", "4c", 0.1482, 0.977, 0.4417], ["Mn", "2b", 0, 0.4928, 0.5], ["Mn", "4c", 0.0858, 0.4588, 0.2567], ["Mn", "4c", 0.1635, 0.2161, 0.7394], ["Mn", "4c", 0.1657, 0.5165, 0.9968], ["Mn", "4c", 0.1684, 0.73, 0.7359]], "relaxed_in": "r²SCAN", "starting_structure": "a calculated one from the Alexandria database"}, "values": {"sites": {"Sc": {"Vzz_1e21_V_per_m2": 1.61, "asymmetry": 0.22, "Vzz_axis": "at 89° to its shortest bond (to Mn)", "isotope": "45Sc", "quadrupole_coupling_size_MHz": 8.54, "highest_NQR_line_MHz": 1.82}, "W": {"Vzz_1e21_V_per_m2": 7.98, "asymmetry": 0.55}, "Mn1": {"Vzz_1e21_V_per_m2": -1.03, "asymmetry": 0.71, "isotope": "55Mn", "quadrupole_coupling_size_MHz": 8.24, "highest_NQR_line_MHz": 2.29}, "Mn2": {"Vzz_1e21_V_per_m2": 2.13, "asymmetry": 0.84, "isotope": "55Mn", "quadrupole_coupling_size_MHz": 17.0, "highest_NQR_line_MHz": 4.61}, "Mn3": {"Vzz_1e21_V_per_m2": -1.65, "asymmetry": 0.25, "isotope": "55Mn", "quadrupole_coupling_size_MHz": 13.1, "highest_NQR_line_MHz": 3.9}, "Mn4": {"Vzz_1e21_V_per_m2": 3.06, "asymmetry": 0.84, "isotope": "55Mn", "quadrupole_coupling_size_MHz": 24.5, "highest_NQR_line_MHz": 6.64}, "Mn5": {"Vzz_1e21_V_per_m2": 2.35, "asymmetry": 0.58, "isotope": "55Mn", "quadrupole_coupling_size_MHz": 18.8, "highest_NQR_line_MHz": 5.32}}}, "ground_state": {"method": "r²SCAN", "program": "dft", "energy_above_hull_meV_per_atom": 161, "magnetic_order": "antiferromagnetic"}, "notes_on_the_results": {"notes": ["At W, Mn1, Mn2, Mn3, Mn4 and Mn5, a coarser mesh of k-points may change the gradient by up to a quarter, or by 0.04 × 10²¹ V/m² where it is small.", "Where the asymmetry is near 1, Vzz's sign and axis say little.", "The remaining notes are on the crystal's structure and ground state.", "The crystal's relaxation began in space group R-3m with 12 atoms in the primitive cell, and didn't keep that symmetry."]}, "run_times": {"this_property": ["r²SCAN single point with electric field gradients, 2 runs (24 atoms, spin-polarised): 2.8 min (250 k-points) and 15 min (560 k-points) on 16 vCPUs."]}}